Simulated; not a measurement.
{"formula": "NaInTe2", "space_group": "I4/mcm", "property": "an insulator's quasiparticle gap, with spin–orbit coupling", "method": {"name": "G₀W₀ with spin–orbit coupling, starting from the crystal as relaxed in r²SCAN+rVV10", "program": "dft", "run_in": "G₀W₀ with spin–orbit coupling", "as_run": ["G₀W₀ from r²SCAN, by the DFT code, on the structure that r²SCAN+rVV10 relaxed in the DFT code, with the screening's full dependence on frequency and without phonons. Each band edge is then moved as spin–orbit coupling moves it in r²SCAN."], "by_quantity": ["band gap, least direct gap: G₀W₀ from r²SCAN, plus r²SCAN's shift by spin–orbit coupling"], "in_general": "One step of many-body perturbation theory corrects the band edges, usually r²SCAN's. With elements beyond Ni, each then moves as spin–orbit coupling moves it in r²SCAN. Excitons and phonons are left out. On 23 heavy-atom crystals it missed measured gaps by 0.2 eV on average and 0.9 at worst, mostly too wide. Beyond those, CsF's was 0.8 too narrow. Copper's filled d levels make gaps about 1 eV too narrow, probably partly because our basis is incomplete. The DFT code calculates the quasiparticle levels, and r²SCAN's with and without the coupling. Our own scripts extrapolate the first in plane waves and k-points, interpolate them onto the crystal's denser bands, and add the coupling's effect.", "caveats": ["No parameter was fitted to measurement, but r²SCAN is G₀W₀'s usual start here because it came nearest to measured gaps in tests, which may have included this crystal."]}, "notes": ["G₀W₀ from r²SCAN, by the DFT code, on the structure that r²SCAN+rVV10 relaxed in the DFT code, with the screening's full dependence on frequency and without phonons. Each band edge is then moved as spin–orbit coupling moves it in r²SCAN."], "caution": "Some of these results are doubtful; see the notes after them.", "structure": {"cell": {"a": 8.279, "c": 7.198}, "sites": [["Na", "4a", 0, 0, 0.25], ["In", "4b", 0, 0.5, 0.25], ["Te", "8h", 0.1855, 0.6855, 0]], "relaxed_in": "r²SCAN+rVV10", "starting_structure": "a measured one from the Crystallography Open Database"}, "values": {"band_gap_by_G₀W₀_plus_r²SCAN's_shift_by_spin–orbit_coupling_in_eV": 1.61, "least_direct_gap_by_G₀W₀_plus_r²SCAN's_shift_by_spin–orbit_coupling_in_eV": 1.88, "excess_of_the_least_direct_gap_over_the_band_gap_by_G₀W₀_plus_r²SCAN's_shift_by_spin–orbit_coupling_in_eV": 0.27}, "notes_on_the_results": {"notes": ["Band gap in G₀W₀, with spin–orbit coupling: 1.61 eV, indirect, from a point near k = (0.21, 0.21, 0) to the zone-boundary point k = (1, 0, 0). The least direct gap is 1.88 eV, at the zone-boundary point k = (1, 0, 0). Here k is in the reciprocal axes of the conventional cell. Without the coupling the band gap is 1.68 eV. The steps and the error that follow are of that gap.", "In r²SCAN without rVV10, G₀W₀'s two edge states lie 0.98 eV apart. With bare exact exchange in place of r²SCAN's exchange and correlation they would lie 6.0 eV apart, so screening takes back 4.4 eV. The quasiparticles' weights Z are 0.77 at the top and 0.79 at the bottom.", "Convergence: 64 k-points, with the screening and the empty bands cut off at 100 eV, give an unconverged 1.62 eV. Extrapolating the mesh, from 32 and 64 points, changes that by +0.01 eV. Extrapolating the basis, by runs with harder PAW files and cutoffs of up to 260 eV on a coarser mesh, and by a remainder that is fitted to higher cutoffs in small cells, changes it by +0.06 eV. An edge lies between the mesh's points, where the correction is interpolated. The numerical error is about ±0.06 eV, mostly from the basis."], "on_the_method": {"caveats": ["An edge lies between the mesh's points, where the correction is interpolated. The numerical error is about ±0.06 eV, mostly from the basis."], "uncertainty_of_the_calculation": {"band gap": "0.06 eV"}}}, "run_times": {"this_calculation": ["G₀W₀@r²SCAN quasiparticle energies with their ground state, 4 runs (8 atoms): from 11 s (4 k-points, 614 bands, 100 eV screening cutoff) to 34 s (4 k-points, 1,249 bands, 165 eV screening cutoff) on 4 vCPUs (AMD EPYC), summing to 93 s.", "G₀W₀@r²SCAN quasiparticle energies with their ground state, 2 runs (8 atoms): 27 s (4×4×4 k-mesh, 614 bands, 100 eV screening cutoff) and 28 s (4 k-points, 2,410 bands, 260 eV screening cutoff) on 16 vCPUs.", "r²SCAN single point, 2 runs (8 atoms): 9 s (45 k-points) and 10 s (192 k-points) on 4 vCPUs.", "r²SCAN single point with band energies, 3 runs (8 atoms, 5×5×5 k-mesh): from 6 s (bands at 1 k-point) to 16 s (bands at 59 k-points) on 4 vCPUs, summing to 30 s.", "r²SCAN+SOC single point with band energies (8 atoms, 4×4×4 k-mesh, with a search for the band edges over many further k-points): 6 s on 16 vCPUs (AMD EPYC).", "r²SCAN+rVV10 single point with band energies (8 atoms, 5×5×5 k-mesh, bands at 2 k-points): 5 s on 4 vCPUs (AMD EPYC).", "Together these used 26 vCPU-minutes."]}}